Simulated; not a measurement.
{"formula": "Na4BeP2", "space_group": "R-3m", "property": "Bader charges", "method": {"name": "r²SCAN, with Bader's analysis of the density", "program": "our DFT code", "known_error": "In our tests on over 100 crystals, our DFT code's and VASP's mean charges of an element differed by 0.01 e in the median, and by about 0.3 e at most, in perchlorates, where our DFT code's match a calculation with all the electrons."}, "notes": ["A Bader charge is not an oxidation state: in a salt it's usually smaller, and in an alloy it also counts how the atoms share the space.", "Our own script averages the atoms' charges, and gives any maximum of the density on a bond between two like atoms of a non-metal or metalloid to those atoms.", "The remaining notes are on the crystal's structure and ground state.", "The gap in r²SCAN is typically 20 to 30% too narrow, by our tests."], "values": {"mean_charges_e": {"Na": 0.81, "Be": 1.51, "P": -2.38}, "mean_basin_volumes_Å3": {"Na": 11.0, "Be": 4.4, "P": 57.2}}, "structure": {"cell": {"a": 4.922, "c": 23.305}, "sites": [["Na", "6c", 0, 0, 0.2087], ["Na", "6c", 0, 0, 0.3879], ["Be", "3a", 0, 0, 0], ["P", "6c", 0, 0, 0.0848]], "relaxed_in": "r²SCAN", "starting_structure": "a calculated one, made by putting other elements into a structure from the Materials Project or the Crystallography Open Database and relaxing it with the learned potential PET-OMat"}, "ground_state": {"method": "r²SCAN", "program": "our DFT code", "energy_above_hull_meV_per_atom": 9, "magnetic_order": "none"}, "repeats": [{"of": "Bader's analysis", "report": ["The program critic2 divided VASP's r²SCAN density of our DFT code's structure among the atoms by Bader's method.", "Bader charges, in e, as each element's mean: Na +0.81, Be +1.50 and P −2.37."]}], "run_times": {"this_property": ["Our DFT code, r²SCAN single point with Bader charges (7 atoms, 256 k-points): 12 s on 4 vCPUs (Intel Xeon)."]}}